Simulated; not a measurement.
{"formula": "ScNiSi", "space_group": "Pnma", "property": "Raman spectrum", "method": {"name": "harmonic modes at Γ, from force constants by perturbation theory in r²SCAN", "program": "The DFT code, with our own scripts for the modes and their symmetries", "known_error": "In our tests on 8 metals, half of 23 measured Raman lines were met within 2.1%, but three were 13 to 15% off."}, "notes": ["Only a few kinds of bond are examined in naming a mode's motion, so it may also stretch others.", "The lines' areas aren't calculated.", "The k-points can move a metal's low modes far: in our tests a denser mesh raised one by half in one metal, and made a large imaginary one real in another."], "caution": "Some of these results are doubtful; see the notes after them.", "values": {"lines_allowed_by_symmetry": 18, "strongest_line_cm-1": null, "strongest_line_percent_of_area": null, "strongest_line_efficiency_1e-9_per_cm_per_sr": null, "total_efficiency_1e-9_per_cm_per_sr": null, "lines": [{"frequency_cm-1": 101, "symmetry": "Ag", "kinetic_energy_and_motion": "Ni 83%"}, {"frequency_cm-1": 130, "symmetry": "B3g", "kinetic_energy_and_motion": "Ni 85%"}, {"frequency_cm-1": 142, "symmetry": "B2g", "kinetic_energy_and_motion": "Ni 91%"}, {"frequency_cm-1": 153, "symmetry": "B1g", "kinetic_energy_and_motion": "Ni 70%, Si 17%"}, {"frequency_cm-1": 155, "symmetry": "Ag", "kinetic_energy_and_motion": "Ni 84%"}, {"frequency_cm-1": 174, "symmetry": "Ag", "kinetic_energy_and_motion": "Sc 70%, Si 26%"}, {"frequency_cm-1": 195, "symmetry": "Ag", "kinetic_energy_and_motion": "Sc 93%"}, {"frequency_cm-1": 197, "symmetry": "B2g", "kinetic_energy_and_motion": "Ni 79%, Sc 18%"}, {"frequency_cm-1": 199, "symmetry": "B1g", "kinetic_energy_and_motion": "Sc 73%, Ni 22%"}, {"frequency_cm-1": 204, "symmetry": "B2g", "kinetic_energy_and_motion": "Sc 63%, Si 20%, Ni 17%"}, {"frequency_cm-1": 222, "symmetry": "B3g", "kinetic_energy_and_motion": "Sc 98%"}, {"frequency_cm-1": 250, "symmetry": "B2g", "kinetic_energy_and_motion": "Sc 88%"}, {"frequency_cm-1": 303, "symmetry": "B2g", "kinetic_energy_and_motion": "Si 93%; stretches Ni–Si"}, {"frequency_cm-1": 322, "symmetry": "Ag", "kinetic_energy_and_motion": "Si 67%, Sc 21%; stretches Ni–Si"}, {"frequency_cm-1": 329, "symmetry": "Ag", "kinetic_energy_and_motion": "Si 78%; stretches Ni–Si"}, {"frequency_cm-1": 349, "symmetry": "B2g", "kinetic_energy_and_motion": "Si 77%, Sc 23%; stretches Ni–Si"}, {"frequency_cm-1": 371, "symmetry": "B3g", "kinetic_energy_and_motion": "Si 83%, Ni 15%; stretches Ni–Si"}, {"frequency_cm-1": 394, "symmetry": "B1g", "kinetic_energy_and_motion": "Si 78%; stretches Ni–Si"}], "optical_modes_by_where_symmetry_allows_them": {"Raman": "6Ag + 3B1g + 6B2g + 3B3g", "infrared": "5B1u + 2B2u + 5B3u", "neither Raman nor infrared": "3Au"}}, "structure": {"cell": {"a": 6.413, "b": 3.987, "c": 6.909}, "sites": [["Sc", "4c", 0.0075, 0.25, 0.203], ["Ni", "4c", 0.3172, 0.25, 0.9211], ["Si", "4c", 0.1989, 0.25, 0.5936]], "relaxed_in": "r²SCAN", "starting_structure": "a calculated one from the Materials Project"}, "ground_state": {"method": "r²SCAN", "program": "dft", "energy_above_hull_meV_per_atom": 0, "magnetic_order": "none"}, "notes_on_the_results": {"notes": ["In r²SCAN the crystal has no gap, so any laser would be in resonance.", "A separate calculation of its harmonic spectrum, by frozen waves, found no imaginary mode at its own wavevectors."]}, "run_times": {"this_property": ["r²SCAN DFPT Γ-point phonons with their ground state (12 atoms, 540 k-points): 24 min on 16 vCPUs (AMD EPYC)."]}}